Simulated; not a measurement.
{"formula": "ZrSiO4", "space_group": "I4_1/amd", "property": "relaxed structure and ground state", "method": {"name": "r²SCAN", "program": "dft", "in_general": "The crystal is relaxed with density functional theory in a plane-wave PAW code, using r²SCAN, a meta-GGA functional, with spin. DFT starts from a learned potential's guess (PET-MAD or PET-OMat) where that lies near the starting structure, and from the starting structure too where the guess goes far. A few collinear magnetic orders are tried wherever a moment survives, and the relaxation keeps the starting symmetry unless such an order lowers it. All this is at 0 K, for perfectly ordered crystals, without zero-point energy, spin–orbit coupling, a Hubbard U or long-range dispersion forces."}, "values": {"volume_Å3_per_atom": 10.95, "density_g_per_cm3": 4.63, "formation_energy_eV_per_atom": -3.422, "cohesive_energy_eV_per_atom": 7.04, "band_gap_eV": 5.24, "least_direct_gap_eV": 5.46, "magnetic_order": "none"}, "structure": {"origin_choice": 2, "cell": {"a": 6.624, "c": 5.988}, "sites": [["Zr", "4a", 0, 0.75, 0.125], ["Si", "4b", 0, 0.25, 0.375], ["O", "16h", 0, 0.066, 0.1959]], "relaxed_in": "r²SCAN", "starting_structure": "a measured one from the Crystallography Open Database", "before_relaxation": {"space_group": "I4_1/amd", "origin_choice": 2, "cell": {"a": 6.614, "c": 5.985}, "sites": [["Zr", "4a", 0, 0.75, 0.125], ["Si", "4b", 0, 0.25, 0.375], ["O", "16h", 0, 0.0658, 0.1954]]}}, "measured": ["Measured at an unlisted temperature: a = 6.604 Å and c = 5.978 Å (Kolesov et al., European Journal of Mineralogy, 2001; COD 9005518). The relaxed volume is 0.8% larger. In the measured cell, the relaxed fractional coordinates put every atom within 0.01 Å of its measured place.", "The calculation began from the structure of COD 9002555 (Finch et al., American Mineralogist 86, 681, 2001)."], "notes_on_the_results": {"notes": ["Relaxed ZrSiO₄: space group I4_1/amd, 12 atoms in the primitive cell, 10.95 Å³ per atom, 4.63 g/cm³", "Neighbours: Zr has 8 O (4 at 2.14 and 4 at 2.28 Å). Si has 4 O at 1.62 Å [SiO₄ tetrahedron, angles 97 to 116°]. O has 1 Si at 1.62 Å and 2 Zr at 2.14 and 2.28 Å. The shortest Zr–Si distance is 2.99 Å, Zr–Zr 3.63 Å and Si–Si 3.63 Å.", "Formation energy: −3.422 eV per atom, from ω-Zr (space group P6/mmm, lower in r²SCAN than its usual form), Si (space group Fd-3m) and O₂ molecules.", "Magnetism: no moments survive from a start with parallel spins.", "Band gap (r²SCAN): 5.24 eV, indirect, from Γ to a point near k = (0.42, 0.39, 0.45). The least direct gap is 5.46 eV, at Γ. Here k is in the reciprocal axes of the conventional cell."]}, "run_times": {"this_calculation": ["r²SCAN single point, 2 runs (12 atoms): 4 s (7×7×7 k-mesh) and 7 s (4×4×4 k-mesh, spin-polarised) on 4 vCPUs (AMD EPYC).", "r²SCAN relaxation (12 atoms, 4×4×4 k-mesh, 4 steps): 7 s on 4 vCPUs (AMD EPYC).", "r²SCAN single point with band energies, 3 runs (12 atoms, 4×4×4 k-mesh): from 4 s (bands at 60 k-points) to 7 s (bands at 27 k-points) on 4 vCPUs, summing to 17 s.", "Together these used 2.3 vCPU-minutes."]}}